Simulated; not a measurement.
{"step": "CH2CHCCH2* + O* → CH2CHCCH* + OH*", "face": "Ir(211)", "about": "Part of a network of reactions for the thermal atomic layer deposition of Ir on itself. The slab was cut from the crystal at rev-vdW-DF2's lattice (a = 3.859 Å), and is 8.5 Å thick, with its lowest 50% of atoms held. It has (111) terraces three atoms wide, between (100) steps. In rev-vdW-DF2's tests of this slab with Cl, CO and an adatom, a finer k-mesh than the energies' moved an energy of adsorption by up to 0.008 eV (0.4%), a wider cell (where the site was the same) by 0.009 eV (0.5%), and more held layers by 0.02 eV (1.2%), where the percentages are of those energies' mean size.", "method": "Plane-wave PAW DFT in our DFT code. rev-vdW-DF2 made the structures and vibrations, from starts that learned potentials proposed, and r²SCAN+rVV10, optB88-vdW and RPBE are single points on those structures. optB88-vdW is close kin to rev-vdW-DF2, so their agreement shows little, and RPBE has no dispersion, so it binds large fragments too weakly. A star marks what is adsorbed. Each fragment is alone in its cell on a clean face, where a film that grows is crowded and rough. Energies are electronic, with no zero-point energy unless they say so. The slab is Ir72, with its lowest 36 atoms held, in a cell of 1.09 nm² by 25 Å, with a dipole correction. Its k-mesh is 2×2 shifted for structures and 3×3 shifted for energies, which are extrapolated from a Gaussian smearing of 0.2 eV. Each energy had a search for lower electronic states. rev-vdW-DF2's also tested for a magnet, and the other methods have spin only where it found one. Wavenumbers are with the slab held still, so by the reduced mass the stretch of a bond to one of its atoms is too low, by up to about half where that atom is much the lighter. Reactants and products are each at their lowest found, and apart, from runs that aren't among those timed here. Atoms count as bonded within 1.22 times the sum of their covalent radii plus 0.1 Å, and hollows of different stacking aren't told apart.", "search": "The learned potential PET-MAD began 18 scans and 40 guesses with the bonds half made, and refined the lowest, which it also tried at 24 other places. Another learned potential climbed from 32 copies of the lowest tops. DFT tried 3 of the lowest paths, and a lower one may exist. Moves between sites and conformers are taken to be faster than the step. One calculator jumped between all these structures, which is the likely cause of any warning on its trajectory's energy.", "known_errors": ["Against 15 barriers of small molecules on Ru, Rh, Ir and NiAl, derived from measurements (three are those of functionals that match molecular beams, one of them RPBE), the mean absolute error was 0.41 eV (46% of the mean size) in rev-vdW-DF2, 0.50 (55%) in r²SCAN+rVV10, 0.35 (39%) in optB88-vdW and 0.16 (18%) in RPBE. On average rev-vdW-DF2 put the 7 from the gas 0.56 eV (77%) too low, the 5 splittings on the surface 0.29 eV (31%) too low and the 3 recombinations 0.28 eV (22%) too high. In rev-vdW-DF2, 29 differences between them of over 0.2 eV (0.87 on average) were 58% off, and 86% had the right sign. So rev-vdW-DF2 missed our pass mark (0.2 eV and 25%, with differences under 50% off and 85% right in sign). RPBE met it. Trends between faces are barely tested. No measured case had a halogen, a precursor or a large ligand, or was on Mo or a silicide.", "A random 162 steps were searched again on PET-MAD alone, about three times as hard and from another seed. In rev-vdW-DF2 its top was over 0.1 eV lower (about 14% of a typical barrier) in 24, and that much higher in 11. Only 10 of the lower ones were converged saddles that lead to the products, and those were at most 0.5 eV lower.", "As a test of the program alone, VASP made r²SCAN+rVV10 single points on the same structures for 1099 steps of smaller fragments without spin. Its barriers differed from our DFT code's by a mean 0.004 eV (0.6% of their mean size), and by at most 0.03."], "outcome": "The top is a saddle that was converged on DFT's forces, with a negative curvature along its mode. DFT relaxations from its two sides gave the structures before and after it. Those could stop at 0.05 eV/Å, so either may be a shelf and no true minimum.", "top_above_the_reactants_eV": {"rev-vdW-DF2": 1.69, "r²SCAN+rVV10": 1.74, "optB88-vdW": 1.81, "RPBE": 2.15, "range": "0.46 eV, 25% of their mean size (0.12 eV without RPBE)"}, "reaction_energy_eV": {"rev-vdW-DF2": -0.2, "r²SCAN+rVV10": -0.34, "optB88-vdW": -0.06, "RPBE": 0.08, "range": "0.42 eV, 247% of their mean size (0.28 eV without RPBE)", "signs": "differ, but only by RPBE's"}, "rates": {"about": "By transition-state theory, at kT/h over the highest in free energy of the top and the two sides, with no tunnelling, diffusion or count of equivalent paths. Where two fragments meet, a constant is per site, and is to be multiplied by both coverages. The adsorbate's atoms vibrate harmonically on a rigid slab, with imaginary modes and those under 50 cm⁻¹ raised to that, which understates the entropy of what is loosely bound.", "°C": [200, 300, 400], "forward": {"rev-vdW-DF2_zero_point_change_to_the_top_eV": -0.18, "rev-vdW-DF2_prefactor_over_the_top_at_300_°C_per_s": "3.7e+12", "log10_rate_constant_per_s": {"rev-vdW-DF2": [-3.6, -0.7, 1.3], "r²SCAN+rVV10": [-4.0, -1.1, 1.0], "optB88-vdW": [-4.8, -1.7, 0.4], "RPBE": [-8.4, -4.7, -2.1], "range": [4.8, 4.0, 3.4], "range_without_RPBE": [1.2, 1.0, 0.9]}}, "backward": {"rev-vdW-DF2_zero_point_change_to_the_top_eV": -0.15, "rev-vdW-DF2_prefactor_over_the_top_at_300_°C_per_s": "4.4e+12", "log10_rate_constant_per_s": {"rev-vdW-DF2": [-6.0, -2.7, -0.4], "r²SCAN+rVV10": [-8.0, -4.4, -1.8], "optB88-vdW": [-5.7, -2.4, -0.2], "RPBE": [-7.8, -4.3, -1.7], "range": [2.3, 2.0, 1.6], "range_without_RPBE": [2.3, 2.0, 1.6]}}}, "in_rev-vdW-DF2": {"apart": {"CH2CHCCH2*": "C to 1 Ir (×3); C to 2 Ir", "O*": "O to 2 Ir", "CH2CHCCH*": "C to 2 Ir (×2); C to 1 Ir (×2)", "OH*": "O to 2 Ir"}, "along_the_path": {"before": {"eV_against_the_top_on_the_structures_mesh": -0.27, "parting_C1–H2_Å": 1.11, "forming_H2–O10_Å": 1.98, "bonded": "C to 1 Ir (×3); C to 2 Ir; O to 2 Ir"}, "top": {"eV_against_the_top_on_the_structures_mesh": 0.0, "parting_C1–H2_Å": 1.3, "forming_H2–O10_Å": 1.3, "bonded": "C to 1 Ir (×4); O to 2 Ir"}, "after": {"eV_against_the_top_on_the_structures_mesh": -0.87, "parting_C1–H2_Å": 2.53, "forming_H2–O10_Å": 0.98, "bonded": "C to 2 Ir (×2); C to 1 Ir (×2); O to 2 Ir"}}, "at_the_top": {"bonds_to_the_slab_Å": {"C1–Ir(s)": [2.09], "C4–Ir(s)": [2.03], "C5–Ir(s)": [2.17], "C7–Ir(s)": [2.1], "O10–Ir(s)": [1.98, 2.08]}, "own_bonds_Å": {"C1–H2": 1.3, "C1–C4": 1.42, "C4–C5": 1.46, "C5–C7": 1.5}, "bader_charge_e": -0.91, "bader_charges_e": {"C1": -0.25, "C4": -0.17, "C5": -0.09, "C7": -0.12, "O10": -0.83}, "work_function_eV": {"clean": 5.53, "with_it": 4.96}, "d_band_centre_of_the_bonded_atoms_when_clean_eV": -2.07, "largest_move_of_a_slab_atom_Å": 0.13, "wavenumbers_cm-1": "1157i 152 175 231 313 329 414 440 461 496 525 582 656 671 816 842 912 1016 1043 1052 1080 1105 1213 1273 1334 1372 2934 2947 2981 3001", "structure_Å": "C1 0.00 0.00 1.11; H2 0.29 -1.27 1.08; H3 0.25 0.39 2.11; C4 -1.36 -0.11 0.73; C5 -2.49 -0.52 1.54; H6 -2.20 -1.02 2.48; C7 -3.75 0.28 1.64; H8 -4.33 0.01 2.53; H9 -3.60 1.37 1.58; O10 0.55 -2.47 0.65; Ir(s) 1.05 0.60 -0.59; Ir(s) -1.43 -0.23 -1.30; Ir(s) -2.91 -2.04 0.04; Ir(s) -4.95 -0.32 0.02; Ir(s) 0.77 -1.97 -1.35; Ir(s) -0.78 -3.80 0.02"}}, "run_times": ["a search for a fragment's poses with the learned potential PET-MAD (81 atoms): 397 s on 16 vCPUs (AMD EPYC).", "a search for a step's saddles with the learned potential PET-MAD (82 atoms): 1,434 s on 16 vCPUs (AMD EPYC).", "rev-vdW-DF2 search for a saddle and its ends in our DFT code, with the learned potential PET-MAD choosing the steps, 2 runs (82 atoms): 651 to 1,054 s each on 16 vCPUs (Intel Xeon).", "rev-vdW-DF2 relaxation of a slab in our DFT code (72 atoms): 37 s on 16 vCPUs (AMD EPYC).", "rev-vdW-DF2 single point on a slab in our DFT code, with a search for lower electronic states, 3 runs (72 to 82 atoms): 23 to 486 s each on 16 vCPUs (AMD EPYC).", "r²SCAN+rVV10 single point on a slab in our DFT code, with a search for lower electronic states, 2 runs (72 to 82 atoms): 120 to 291 s each on 16 vCPUs (AMD EPYC, Intel Xeon).", "optB88-vdW single point on a slab in our DFT code, with a search for lower electronic states, 2 runs (72 to 82 atoms): 48 to 159 s each on 16 vCPUs (AMD EPYC, Intel Xeon).", "RPBE single point on a slab in our DFT code, with a search for lower electronic states, 2 runs (72 to 82 atoms): 37 to 47 s each on 16 vCPUs (AMD EPYC).", "searches for saddles and their ends with a learned potential, and not DFT (82 atoms): 21 s on one shared H100.", "rev-vdW-DF2 force constants of an adsorbate by finite differences in our DFT code, 2 runs (82 atoms): 461 to 2,198 s each on 16 vCPUs (AMD EPYC, Intel Xeon)."]}